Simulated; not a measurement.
{"formula": "RbNa3Pa4S12", "space_group": "Im-3", "property": "spin–orbit splittings at the band edges", "method": {"name": "r²SCAN with spin–orbit coupling", "program": "dft", "known_error": "In our tests on 11 semiconductors with no atom heavier than tellurium, r²SCAN's split-off energies were typically 5% under the measured ones (in Carrier and Wei, arXiv:cond-mat/0403409), while its gaps are usually too narrow, and its spin splittings have had only one test against measurement (Sakano et al., arXiv:1205.3005)."}, "notes": ["The bands, and so the gap, were made self-consistent with spin–orbit coupling, with no atom moved.", "The crystal has an inversion, which with time reversal keeps every level twofold, so no band's spins are split.", "Coordinates of k are in the reciprocal axes of the conventional cell.", "The remaining notes are on the crystal's structure and ground state.", "Few compounds of Pa have been made, so a missing competing phase is likelier than usual.", "The gap in r²SCAN+rVV10 is typically 20 to 30% too narrow, by our tests.", "With spin–orbit coupling a gap in r²SCAN+rVV10 is usually too narrow, so it needn't be nearer the real one than the gap without."], "values": {"r²SCAN_gap_without_the_coupling_eV": 1.99, "r²SCAN_gap_with_the_coupling_eV": 1.72, "valence_top_at": "near k = (0.77, 0.02, 0)", "conduction_bottom_at": "H", "valence_spin_splitting_meV": 0, "valence_spin_splitting_coefficient_α_eV_Å": 0, "conduction_spin_splitting_meV": 0, "conduction_spin_splitting_coefficient_α_eV_Å": 0}, "structure": {"cell": {"a": 10.095}, "sites": [["Rb", "2a", 0, 0, 0], ["Na", "6b", 0, 0.5, 0.5], ["Pa", "8c", 0.25, 0.25, 0.25], ["S", "24g", 0, 0.1934, 0.297]], "relaxed_in": "r²SCAN+rVV10", "starting_structure": "a calculated one from the Alexandria database"}, "ground_state": {"method": "r²SCAN+rVV10", "program": "dft", "energy_above_hull_meV_per_atom": 44, "magnetic_order": "none"}, "notes_on_the_results": {"notes": ["Without the coupling, the conduction edge at Γ is a threefold level. With it, the second pair of levels there lies under 1 meV higher than the first, and the third 13 meV higher. The closest fit to one threefold level has a split-off energy of 13 meV, with the reverse of the coupling's sign in p orbitals. That doesn't count as a value, since without the coupling another level lies only 44 meV beyond it, and may be among those pairs.", "Without the coupling, the valence edge isn't a threefold level that lies clear of the other bands, so it gets no split-off energy."]}, "run_times": {"this_property": ["r²SCAN single point, 2 runs (20 atoms): 21 s (5×5×5 k-mesh) and 22 s (3×3×3 k-mesh) on 4 vCPUs (Intel Xeon).", "r²SCAN single point with band energies (20 atoms, 3×3×3 k-mesh, bands at 25 k-points): 12 s on 16 vCPUs (Intel Xeon).", "r²SCAN single point with band energies (20 atoms, 3×3×3 k-mesh, bands at 15 k-points): 27 s on 4 vCPUs (Intel Xeon).", "r²SCAN+SOC single point with band energies (20 atoms, 3×3×3 k-mesh, with a search for the band edges over many further k-points): 17 s on 16 vCPUs (Intel Xeon).", "Together these used 12 vCPU-minutes."]}}